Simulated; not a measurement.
{"formula": "AuTiS2", "space_group": "P6_3/mmc", "property": "a calculation that gave no result", "of": {"calculation": "a fit to the energies of spin orders", "settings": {"transition": "Néel"}}, "method": {"name": "a fit to the energies of spin orders, for the crystal as relaxed in r²SCAN", "program": "The DFT code for the ground state"}, "notes": ["The remaining notes are on the crystal's structure and ground state.", "r²SCAN can choose the wrong magnetic order, or give one to a crystal that really has none."], "caution": "The crystal's structure or ground state is in some doubt; see the notes after the results.", "structure": {"cell": {"a": 3.422, "c": 15.038}, "sites": [["Au", "2a", 0, 0, 0], ["Ti", "2c", "1/3", "2/3", 0.25], ["S", "4e", 0, 0, 0.1534]], "relaxed_in": "r²SCAN", "starting_structure": "a calculated one from the Alexandria database"}, "ground_state": {"method": "r²SCAN", "program": "dft", "energy_above_hull_meV_per_atom": 49, "magnetic_order": "antiferromagnetic"}, "notes_on_the_results": {"notes": ["The calculation in r²SCAN gave no ordering temperature. The couplings were to be fitted to the energies of collinear orders. 12 runs were made, in cells of up to 32 atoms, of which 6 are left out, for moments that changed their sizes or directions. The k-meshes have 30 to 162 points. That leaves too few to fix the couplings, so there are no values. Spins that turn over or change size with their order don't follow a Heisenberg model.", "The remaining notes are on the crystal's structure and ground state.", "Calculated moments can open a gap as narrow as this crystal's in one that is really a metal, as r²SCAN's do in TaSe₂, though a real gap may also be wider."]}, "run_times": {"this_calculation": ["r²SCAN single point, 8 runs (spin-polarised): from 21 s (8 atoms, 162 k-points) to 1.7 min (16 atoms, 56 k-points) on 4 vCPUs (Intel Xeon), summing to 7.9 min.", "r²SCAN single point, 9 runs (spin-polarised): from 8 s (16 atoms, 80 k-points) to 39 s (32 atoms, 32 k-points) on 16 vCPUs, summing to 3.3 min.", "Together these used 84 vCPU-minutes."]}}